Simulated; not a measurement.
{"formula": "Sr3Mn2O7", "space_group": "I4/mmm", "property": "lattice thermal conductivity", "of": {"temperature_K": 600}, "method": {"name": "the phonons' Boltzmann equation with three-phonon, four-phonon and isotope scattering but none by spins, and wave-like tunnelling between branches, on forces from r²SCAN+U", "program": "The DFT code, phono3py 4.13 and FourPhonon 1.3, with our own scripts for the force constants", "known_error": "In our test of r²SCAN near 300 K on 7 crystals with such strongly damped phonons, it was typically a factor of 1.4 from the measured value, and mostly too low. None of those was a metal or a magnet, or held hydrogen."}, "notes": ["The crystal is taken as perfectly ordered, and any mixing of its elements on one kind of site, as in a solid solution, would usually lower the conductivity, and greatly if their masses differ widely.", "The conductivity is a mean over directions, for the perfect lattice as it is at 0 K, whether or not that survives to this temperature.", "The force constants were fitted to the forces in 40 randomly displaced supercells, with Born charges found by perturbation theory with PBEsol+U, on the crystal as relaxed in that, with a U of 3.9 eV on Mn.", "The strongest bonds set the cubic forces' share, which says little of a loosely held atom.", "The carriers' medians are weighted by the heat that each mode carries, and that of the free path needn't be the product of the other two. These medians follow whichever modes still carry the heat, so more scattering can raise them.", "Branches are counted from the lowest at each wavevector.", "The phonons' mesh has 726 wavevectors, and a listed mode's share of the heat is that of all its equivalent wavevectors together. The modes nearest Γ also stand for the longer waves that the mesh misses, so their shares, and those of the lowest frequencies, depend on the mesh.", "Tunnelling between branches is in the conductivity, and is left out of the shares of the heat and of the medians.", "The grains' walls are taken to scatter every phonon. The values by axis within one grain have the bulk crystal's tunnelling.", "An element's sites are numbered in the order in which the structure lists them.", "The heat capacity and the diffusivity too are the vibrations' alone.", "Wavevectors q are in the reciprocal axes of the conventional cell.", "The remaining notes are on the crystal's structure and ground state.", "In our tests on oxides, the gap in r²SCAN with a U missed measured ones by 0.5 eV on average, and was about as often too wide as too narrow.", "r²SCAN+U can choose the wrong magnetic order, or give one to a crystal that really has none."], "caution": "Some of these results are doubtful; see the notes after them.", "values": {"conductivity_W_per_m_K": 4.2, "conductivity_by_axis_W_per_m_K": {"a": 5.0, "b": 5.0, "c": 2.6}, "isotopically_pure_conductivity_W_per_m_K": 4.2, "conductivity_in_100_nm_grains_W_per_m_K": 3.5, "conductivity_by_axis_within_one_100_nm_grain_W_per_m_K": {"a": 4.2, "b": 4.2, "c": 1.9}, "frequency_below_which_heat_is_carried_in_100_nm_grains_cm-1": {"50%": 107, "90%": 387}, "percent_of_heat_by_the_lowest_three_branches_in_100_nm_grains": 52, "lattice_thermal_diffusivity_mm2_per_s": 1.3, "isochoric_heat_capacity_MJ_per_m3_K": 3.23, "heat_carriers": {"median_free_path_nm": 13, "median_speed_km_per_s": 3.7, "median_lifetime_ps": 3.5, "percent_of_heat_capacity_that_carries_half_the_heat": 0.86}, "frequency_below_which_heat_is_carried_cm-1": {"50%": 86, "90%": 372}, "percent_of_heat_by_frequency_cm-1": {"0 to 50": 21, "50 to 100": 35, "100 to 150": 14, "150 to 200": 4, "200 to 250": 7, "250 to 300": 4, "300 to 350": 3, "350 to 400": 5, "400 to 450": 2, "over 450": 5}, "percent_of_heat_by_branch": {"1": 20, "2": 21, "3": 20, "4": 3, "5": 4, "6": 1, "7 to 36": 31}, "modes_that_carry_the_most_heat": [{"branch": 3, "at": "q = (1/11, 0, 1/3)", "equivalent_wavevectors": 8, "frequency_cm-1": 66, "speed_km_per_s": 6.5, "lifetime_ps": 11, "percent_of_heat": 6.6}, {"branch": 3, "at": "q = (1/11, 0, 0)", "equivalent_wavevectors": 4, "frequency_cm-1": 56, "speed_km_per_s": 6.8, "lifetime_ps": 9.6, "percent_of_heat": 4.2}, {"branch": 2, "at": "q = (1/11, 0, 1/3)", "equivalent_wavevectors": 8, "frequency_cm-1": 42, "speed_km_per_s": 4.2, "lifetime_ps": 14, "percent_of_heat": 3.4}, {"branch": 1, "at": "q = (1/11, 0, 0)", "equivalent_wavevectors": 4, "frequency_cm-1": 32, "speed_km_per_s": 4.0, "lifetime_ps": 23, "percent_of_heat": 3.4}, {"branch": 2, "at": "q = (1/11, 0, 0)", "equivalent_wavevectors": 4, "frequency_cm-1": 37, "speed_km_per_s": 4.4, "lifetime_ps": 16, "percent_of_heat": 2.8}, {"branch": 3, "at": "q = (1/11, 1/11, 1/3)", "equivalent_wavevectors": 8, "frequency_cm-1": 86, "speed_km_per_s": 6.1, "lifetime_ps": 5.0, "percent_of_heat": 2.4}, {"branch": 2, "at": "q = (0, 0, 1/3)", "equivalent_wavevectors": 2, "frequency_cm-1": 21, "speed_km_per_s": 3.7, "lifetime_ps": 55, "percent_of_heat": 2.1}, {"branch": 1, "at": "q = (0, 0, 1/3)", "equivalent_wavevectors": 2, "frequency_cm-1": 21, "speed_km_per_s": 3.7, "lifetime_ps": 55, "percent_of_heat": 2.1}], "heat_capacity_weighted_anharmonic_linewidth_percent_of_frequency": 4.8, "cubic_forces_at_classical_thermal_displacements_percent_of_harmonic": 19, "four_phonon_percent_of_heat_carrying_phonons_scattering": 12, "tunnelling_percent_of_conductivity": 14}, "structure": {"cell": {"a": 3.796, "c": 20.078}, "sites": [["Sr", "2a", 0, 0, 0], ["Sr", "4e", 0, 0, 0.1835], ["Mn", "4e", 0, 0, 0.4035], ["O", "2b", 0, 0, 0.5], ["O", "4e", 0, 0, 0.3086], ["O", "8g", 0, 0.5, 0.0957]], "relaxed_in": "r²SCAN+U (U = 1.7 eV on Mn)", "starting_structure": "a calculated one from the Materials Project"}, "ground_state": {"method": "r²SCAN+U", "program": "dft", "energy_above_hull_meV_per_atom": 13, "magnetic_order": "antiferromagnetic"}, "notes_on_the_results": {"notes": ["The forces are those of the antiferromagnetic state that was calculated, at 0 K. Its spins then have less symmetry than the crystal, so the fit averages the force constants over their domains, and misses the harmonic forces by 1.6%. Heat that the spins carry is left out, and so is their scattering of phonons. That scattering would lower the lattice's part, above all where the spins are disordered. In our test at 300 K, MnF₂, MnO and MnTe, and NiO and Fe₂O₃ with a U, came out at 0.7 to 1.4 times their measured conductivities, but Cr₂O₃ at 3.4 times.", "The conductivity would be 13% higher without four-phonon scattering, and 2% lower in the relaxation-time approximation.", "Our own correction for the longest sound waves, which phono3py's mesh samples poorly, gives 11% of the conductivity.", "Tunnelling isn't calculated again for the mean values without four-phonon scattering, with one isotope of each element and in grains, but is held at 0.61 W/(m K).", "By the fitted force constants, the lowest optical mode at Γ is 104 cm⁻¹, moving the atoms mostly perpendicular to c, with 70% of its kinetic energy on Sr (70% on Sr2), 16% on Mn and 14% on O (10% on O3); and the lowest mode of the waves that double the cell, at the zone-boundary point q = (0, 0, 1), is 51 cm⁻¹, moving the atoms mostly perpendicular to c, with 53% of its kinetic energy on Sr (28% on Sr1 and 24% on Sr2), 24% on Mn and 23% on O (14% on O3).", "At 600 K its phonons are strongly damped. Heat then also shifts their frequencies, which is left out, and can change the value by a third or more.", "A separate calculation of its harmonic spectrum, by frozen waves, found no imaginary mode at its own wavevectors."]}, "run_times": {"this_property": ["Drawing of randomly displaced supercells: 1 s on 4 vCPUs (Intel Xeon).", "r²SCAN+U single point, 44 runs (spin-polarised): from 38 s (96 atoms, 6 k-points) to 2.2 min (120 atoms, 12 k-points) on 16 vCPUs, summing to 48 min.", "PBEsol+U single point (24 atoms, 36 k-points, spin-polarised): 13 s on 4 vCPUs (AMD EPYC).", "PBEsol+U single point, 2 runs (24 atoms, spin-polarised): 12 s (160 k-points) and 18 s (189 k-points) on 16 vCPUs (AMD EPYC).", "PBEsol+U relaxation (24 atoms, 72 k-points, spin-polarised, 5 steps): 13 s on 16 vCPUs (AMD EPYC).", "PBEsol+U single point with band energies, 2 runs (24 atoms, 189 k-points, spin-polarised): 18 s (bands at 8 k-points) and 29 s (bands at 100 k-points) on 16 vCPUs (AMD EPYC).", "PBEsol+U DFPT permittivity and Born charges with their ground state (24 atoms, 189 k-points, 720-point k-mesh for the field's response in a reduced basis, spin-polarised): 13 min on 32 vCPUs (AMD EPYC).", "phono3py and FourPhonon, phonon Boltzmann transport with three-phonon scattering and randomly sampled four-phonon processes, after a fit of force constants to given forces (12 atoms, 726 three-phonon q-points): 5.2 min on 16 vCPUs (AMD EPYC).", "Together these used 21 vCPU-hours."]}}